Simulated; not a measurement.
{"material": "amorphous SiO₂/largely crystalline HfO₂ with an oxide layer of 75% Ge and 25% Mg", "family": "dipole layers between amorphous silica and largely crystalline hafnia", "design": {"dopant": "Mg", "codopant": "Ge", "share": 75}, "added_cations_1e14_per_cm2": {"Ge": 5.44, "Mg": 1.81}, "method": "Learned potentials made this structure. NEP89 quenched the two films, and PET-MAD relaxed them, and then, with every mass set to 25 u, melted the middle of the stack at 5000 K, held it at 3200 K for 4.5 ps, cooled it to 1400 K in 9 ps and then to 100 K, and relaxed it. r²SCAN at 500 eV (PAW, Γ point, dipole correction) then relaxed it for up to 12 steps, towards 0.12 eV/Å. Atoms tagged 0 stayed where the potentials put them, and those tagged 2 moved as one body. The undoped stacks' and crystalline oxides' values were calculated beforehand in the DFT code, with the same PAW files. A threshold shift is the vacuum step of a blank, which is the same stack with a layer of HfO₂, less this stack's.", "check_against_measurements": "This method missed its check: for six elements, differences between mean shifts were 0.32 V off, where 0.25 was allowed and predicting no change gives 0.44. That supports a large change's direction, and not its size. The other quantities are unchecked. No measured shift was compared for Ge.", "limits": "There is no silicon channel, gate metal or fixed charge, and the layer was put at the interface by hand. The potentials have no explicit long-range electrostatics. PET-MAD's energies favour large dipoles more than r²SCAN's do, so it probably exaggerates differences between layers. The slab's free faces can set its gap. The melt's height is fixed by an assumed volume for each oxide, which the added thickness mostly repeats.", "note": "This is one small glass. Its step scatters from glass to glass by 0.6 to 1.2 V, depending on the layer, so only the mean of many is a prediction. A state's shares are as the DFT code divides it among the atoms, and another division would give other shares.", "zero_of_the_shifts": "The blank only adds HfO₂ to HfO₂, which should shift nothing, yet its vacuum step lies 0.26 ± 0.05 V from that of the stack with no layer, for an unknown cause. So the zero of these shifts is unsure by about that much, and those from the blank were mostly more negative than the measured ones. This layer's mean shift is negative from the blank and positive from the stack with no layer, so the calculation doesn't show which way it moves a threshold.", "threshold_shift_of_all_cells_V": {"mean": -0.193, "standard_error": 0.07, "cells": 127, "mean_from_the_stack_with_no_layer": 0.063}, "r2SCAN": {"vacuum_step_hafnia_less_silica_eV": -0.396, "slab_gap_eV": 3.138, "highest_filled_state_shares": {"Si": 0.0, "O": 0.95, "Hf": 0.04, "Ge": 0.0, "Mg": 0.01}, "lowest_empty_state_shares": {"Si": 0.27, "O": 0.59, "Hf": 0.02, "Ge": 0.11, "Mg": 0.01}, "threshold_shift_V": -1.0, "largest_force_left_eV_per_angstrom": 0.737, "dopants": {"Ge": {"effective_coordination_number": 3.97, "oxygen_bond_angstrom": 1.754, "share_of_its_oxygens_on_Si": 0.21, "share_of_its_oxygens_on_Hf": 0.47}, "Mg": {"effective_coordination_number": 4.9, "oxygen_bond_angstrom": 2.04, "share_of_its_oxygens_on_Si": 0.11, "share_of_its_oxygens_on_Hf": 0.78}}, "Si_O_Si_bridges": 45, "oxygens_on_one_Si": 5, "O_O_bonds": 0}, "structure_from_the_learned_potentials": {"cell_angstrom": [10.5, 10.5, 29.0], "elements": "Si O O Si O O O O O O O O O O Si O O O O Si O Si O Si O O O Si O O Si O Si Si O O O O O Si O O Si Si Si Si Si O O O O O O Si Si O O O Si Si Si Si O O O O O O Si Si O O O O Hf O O Hf Hf O O Hf O O O O O Hf Hf O O Hf Hf O O Hf O O O O O Hf O O O Hf Hf Hf O O Hf O O O Hf O O O O O O O O Hf O Hf Hf Hf Hf O O O O O O O O Hf Hf Hf Hf O O O O O O O Ge O Ge O Ge Ge Ge O O Mg O O O O O Ge O Mg", "tags": "1001111100110100100000001010110110011001000101000001100100111100111110012212212222211111122211212111212122211212122211221122112121112212122211111111111111111111111111", "positions_angstrom": [[5.479, 5.198, 9.992], [6.033, 1.217, 6.388], [3.886, 8.082, 8.704], [3.808, 3.803, 12.23], [1.166, 0.672, 11.715], [1.052, 5.762, 11.883], [7.821, 2.131, 11.527], [6.694, 4.254, 10.426], [4.447, 2.524, 8.114], [1.002, 2.716, 5.351], [3.059, 2.422, 12.546], [7.228, 3.566, 13.748], [8.086, 0.843, 8.073], [1.521, 7.719, 9.859], [3.244, 1.565, 8.644], [6.092, 9.52, 7.92], [0.633, 3.128, 11.095], [9.304, 9.105, 8.123], [6.905, 5.936, 6.116], [1.547, 9.244, 5.955], [5.449, 5.414, 8.367], [9.769, 4.477, 8.584], [0.288, 3.91, 7.483], [2.596, 6.413, 6.078], [7.342, 8.302, 11.955], [10.462, 9.365, 5.676], [8.694, 9.965, 10.506], [6.982, 0.121, 7.09], [4.231, 4.656, 13.435], [4.187, 4.334, 10.752], [2.14, 1.703, 5.966], [9.063, 4.54, 11.676], [3.306, 8.66, 13.1], [4.805, 9.402, 8.891], [7.857, 9.764, 6.022], [8.888, 3.35, 9.371], [2.005, 8.1, 12.339], [8.753, 5.523, 7.893], [1.642, 5.239, 5.48], [2.286, 0.948, 12.882], [5.622, 3.816, 6.215], [9.032, 7.354, 6.059], [8.516, 5.862, 6.329], [8.842, 8.95, 11.777], [4.952, 2.414, 6.564], [0.961, 1.659, 10.46], [9.152, 8.893, 6.487], [4.192, 6.049, 6.058], [2.104, 0.169, 5.414], [2.278, 7.878, 5.373], [9.487, 4.816, 5.468], [2.523, 1.887, 10.012], [10.449, 0.964, 9.39], [5.515, 5.344, 6.731], [2.284, 7.912, 8.455], [5.403, 9.297, 10.399], [2.138, 6.531, 7.633], [2.01, 1.713, 7.602], [9.15, 10.488, 9.035], [1.001, 7.35, 11.349], [0.103, 4.66, 11.163], [8.088, 3.554, 10.786], [3.814, 0.082, 8.482], [1.738, 9.137, 7.558], [0.13, 5.272, 9.669], [9.953, 7.805, 11.447], [5.662, 6.642, 10.668], [1.301, 0.871, 14.18], [5.82, 8.083, 11.414], [0.465, 4.179, 5.893], [3.65, 2.209, 5.616], [6.338, 0.832, 13.672], [7.385, 10.174, 23.583], [2.137, 3.163, 23.6], [7.554, 8.388, 19.465], [2.137, 10.168, 23.588], [4.58, 6.66, 23.649], [2.427, 8.375, 19.357], [6.009, 3.163, 22.109], [9.824, 3.167, 23.646], [7.384, 3.17, 23.576], [0.764, 10.168, 22.116], [9.826, 6.67, 23.64], [6.048, 8.549, 17.999], [8.892, 10.035, 19.709], [3.571, 10.112, 19.767], [5.742, 4.594, 18.797], [5.136, 3.05, 17.811], [7.594, 5.142, 19.514], [2.137, 6.67, 23.599], [4.58, 3.158, 23.644], [0.766, 3.17, 22.125], [2.359, 4.924, 19.491], [9.316, 4.695, 18.543], [10.15, 4.918, 21.831], [5.07, 10.264, 18.396], [2.173, 8.416, 21.636], [0.86, 8.361, 18.095], [6.355, 10.07, 20.026], [8.647, 8.712, 17.68], [7.421, 8.418, 21.631], [10.293, 6.533, 18.279], [10.148, 8.419, 21.825], [1.108, 6.633, 20.006], [2.176, 4.92, 21.643], [8.679, 8.418, 23.213], [3.429, 1.411, 23.222], [7.812, 1.304, 19.613], [7.377, 5.974, 14.89], [7.423, 4.926, 21.627], [2.362, 1.495, 19.539], [4.58, 10.16, 23.647], [8.909, 6.864, 19.734], [9.826, 10.168, 23.639], [8.676, 1.418, 23.21], [7.42, 1.419, 21.625], [9.659, 6.682, 16.384], [3.472, 6.635, 19.118], [10.148, 1.421, 21.826], [4.893, 1.411, 21.825], [7.278, 6.278, 17.7], [6.283, 6.782, 20.073], [4.898, 4.914, 21.834], [3.429, 8.41, 23.222], [7.811, 3.204, 19.966], [7.878, 7.358, 16.275], [8.676, 4.918, 23.214], [10.106, 10.064, 18.016], [6.01, 10.164, 22.114], [1.194, 4.942, 17.865], [3.537, 3.286, 19.265], [5.898, 0.96, 16.672], [2.173, 1.423, 21.637], [4.897, 8.412, 21.831], [9.324, 1.576, 18.167], [7.386, 6.669, 23.592], [1.029, 10.454, 19.606], [0.767, 6.669, 22.122], [6.015, 6.664, 22.119], [3.432, 4.911, 23.227], [10.247, 3.291, 17.552], [1.044, 3.066, 19.911], [10.052, 10.165, 15.946], [3.704, 1.025, 14.984], [6.195, 3.851, 16.198], [1.278, 1.947, 16.984], [5.492, 9.145, 15.258], [3.587, 1.246, 17.795], [7.65, 4.307, 15.304], [5.947, 1.65, 18.956], [2.874, 1.904, 16.291], [3.524, 8.974, 17.444], [7.639, 1.96, 13.281], [5.414, 0.418, 15.114], [10.119, 0.238, 14.346], [4.725, 8.052, 12.609], [9.164, 1.662, 14.032], [4.694, 4.881, 15.296], [9.359, 9.625, 13.169], [3.375, 10.26, 12.778], [3.008, 8.306, 14.649], [3.631, 3.486, 16.323], [9.136, 3.695, 15.982], [4.134, 8.193, 15.99], [4.635, 6.571, 16.305], [5.295, 6.564, 18.288]]}, "structure_after_r2SCAN": {"cell_angstrom": [10.5, 10.5, 29.0], "elements": "Si O O Si O O O O O O O O O O Si O O O O Si O Si O Si O O O Si O O Si O Si Si O O O O O Si O O Si Si Si Si Si O O O O O O Si Si O O O Si Si Si Si O O O O O O Si Si O O O O Hf O O Hf Hf O O Hf O O O O O Hf Hf O O Hf Hf O O Hf O O O O O Hf O O O Hf Hf Hf O O Hf O O O Hf O O O O O O O O Hf O Hf Hf Hf Hf O O O O O O O O Hf Hf Hf Hf O O O O O O O Ge O Ge O Ge Ge Ge O O Mg O O O O O Ge O Mg", "tags": "1001111100110100100000001010110110011001000101000001100100111100111110012212212222211111122211212111212122211212122211221122112121112212122211111111111111111111111111", "positions_angstrom": [[5.466, 5.256, 10.004], [6.033, 1.217, 6.388], [3.886, 8.082, 8.704], [3.803, 3.922, 12.256], [1.098, 0.832, 11.793], [1.114, 5.9, 11.82], [7.982, 2.364, 11.637], [6.724, 4.377, 10.452], [4.447, 2.524, 8.114], [1.002, 2.716, 5.351], [2.918, 2.624, 12.573], [7.651, 4.169, 13.674], [8.086, 0.843, 8.073], [1.536, 7.819, 9.879], [3.244, 1.565, 8.644], [6.092, 9.52, 7.92], [0.644, 3.24, 11.018], [9.304, 9.105, 8.123], [6.905, 5.936, 6.116], [1.547, 9.244, 5.955], [5.449, 5.414, 8.367], [9.769, 4.477, 8.584], [0.288, 3.91, 7.483], [2.596, 6.413, 6.078], [7.278, 8.346, 11.944], [10.462, 9.365, 5.676], [8.615, 10.005, 10.471], [6.982, 0.121, 7.09], [4.268, 4.827, 13.407], [4.196, 4.386, 10.753], [2.14, 1.703, 5.966], [9.137, 4.779, 11.562], [3.252, 8.855, 13.148], [4.805, 9.402, 8.891], [7.857, 9.764, 6.022], [8.884, 3.385, 9.376], [1.925, 8.305, 12.407], [8.753, 5.523, 7.893], [1.642, 5.239, 5.48], [2.185, 1.14, 13.0], [5.622, 3.816, 6.215], [9.032, 7.354, 6.059], [8.516, 5.862, 6.329], [8.76, 9.022, 11.763], [4.952, 2.414, 6.564], [0.952, 1.728, 10.473], [9.152, 8.893, 6.487], [4.192, 6.049, 6.058], [2.104, 0.169, 5.414], [2.278, 7.878, 5.373], [9.487, 4.816, 5.468], [2.522, 1.875, 10.016], [10.447, 0.976, 9.416], [5.515, 5.344, 6.731], [2.284, 7.912, 8.455], [5.37, 9.363, 10.402], [2.138, 6.531, 7.633], [2.01, 1.713, 7.602], [9.152, 10.504, 9.032], [0.995, 7.504, 11.378], [0.182, 4.798, 11.085], [8.143, 3.728, 10.796], [3.814, 0.082, 8.482], [1.738, 9.137, 7.558], [0.196, 5.335, 9.569], [9.934, 7.928, 11.467], [5.587, 6.718, 10.661], [1.133, 0.975, 14.242], [5.748, 8.148, 11.425], [0.465, 4.179, 5.893], [3.65, 2.209, 5.616], [6.078, 1.676, 13.454], [8.105, 10.881, 23.623], [2.857, 3.87, 23.64], [8.127, 9.014, 19.514], [2.857, 10.874, 23.628], [5.3, 7.367, 23.689], [3.104, 8.994, 19.363], [6.729, 3.87, 22.148], [10.544, 3.874, 23.686], [8.104, 3.877, 23.616], [1.484, 10.875, 22.156], [10.546, 7.377, 23.68], [6.72, 9.296, 17.951], [9.414, 10.762, 19.684], [4.183, 10.758, 19.7], [6.252, 5.386, 18.481], [5.615, 3.765, 17.684], [8.001, 5.81, 19.522], [2.857, 7.377, 23.638], [5.3, 3.865, 23.684], [1.486, 3.876, 22.165], [2.959, 5.566, 19.511], [9.749, 5.232, 18.738], [10.87, 5.625, 21.871], [5.632, 10.924, 18.238], [2.893, 9.122, 21.676], [1.504, 9.081, 18.196], [6.939, 10.861, 20.006], [9.567, 9.016, 18.033], [8.141, 9.124, 21.671], [10.794, 7.24, 18.522], [10.868, 9.126, 21.865], [1.751, 7.311, 20.044], [2.896, 5.627, 21.683], [9.399, 9.125, 23.253], [4.149, 2.117, 23.261], [8.253, 2.047, 19.609], [8.136, 6.692, 14.877], [8.143, 5.632, 21.667], [3.0, 2.176, 19.626], [5.3, 10.867, 23.687], [9.406, 7.428, 19.977], [10.546, 10.875, 23.679], [9.396, 2.125, 23.25], [8.14, 2.126, 21.665], [10.507, 7.079, 16.512], [4.09, 7.276, 19.05], [10.868, 2.128, 21.866], [5.613, 2.118, 21.865], [7.987, 7.074, 17.698], [6.81, 7.475, 20.062], [5.618, 5.621, 21.874], [4.149, 9.117, 23.262], [7.556, 3.878, 20.13], [8.914, 8.029, 16.243], [9.396, 5.625, 23.253], [10.673, 10.732, 18.18], [6.73, 10.871, 22.154], [1.675, 5.529, 17.994], [4.181, 3.944, 19.236], [6.019, 1.43, 16.338], [2.893, 2.13, 21.677], [5.617, 9.119, 21.871], [9.797, 2.32, 18.236], [8.106, 7.376, 23.632], [1.564, 11.24, 19.648], [1.487, 7.376, 22.162], [6.735, 7.371, 22.159], [4.152, 5.618, 23.267], [10.665, 4.05, 17.485], [1.758, 3.766, 20.031], [9.798, 10.062, 15.867], [3.605, 1.541, 14.926], [6.51, 4.57, 15.97], [1.529, 2.535, 16.868], [5.424, 9.696, 14.822], [3.96, 1.871, 17.776], [8.042, 5.003, 15.206], [6.673, 2.232, 18.42], [3.168, 2.522, 16.33], [4.091, 9.558, 17.372], [7.654, 2.458, 13.37], [5.322, 0.942, 14.87], [9.951, 0.37, 14.333], [4.614, 8.165, 12.582], [8.96, 1.804, 14.305], [4.878, 5.435, 15.166], [9.205, 9.8, 13.12], [3.304, 10.47, 12.871], [3.028, 8.517, 14.718], [3.989, 4.067, 16.312], [9.451, 4.316, 15.976], [4.368, 8.695, 15.861], [5.02, 7.136, 16.172], [5.915, 7.309, 18.059]]}, "run_times": ["melt and quench of 2 cells with the learned potential PET-MAD, 64 runs (166 atoms): 1,960 to 6,501 s each on 4 vCPUs (AMD EPYC, Intel Xeon).", "r²SCAN relaxation, 128 runs (166 atoms): 92 to 930 s each on 16 vCPUs (AMD EPYC, Intel Xeon).", "HSE06 single point, 4 runs (166 atoms): 463 to 975 s each on 16 vCPUs (AMD EPYC, Intel Xeon)."]}